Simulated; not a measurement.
{"formula": "Sr4AgAu3", "space_group": "Pmm2", "property": "Mössbauer parameters", "of": {"nucleus": "197Au"}, "method": {"name": "r²SCAN", "program": "dft", "known_error": "Those of linear gold(I) were 11 to 38% too small, and those of square-planar gold(III) up to 1.9 mm/s off, most of all where the measured one is near zero."}, "notes": ["Spin–orbit coupling is left out, which can move the gradients at and beside Au. In our tests it moved some heavy elements' by next to nothing, and Bi's in Bi₂Se₃ by over half.", "The line was fitted to shifts from −1.47 to +2.45 mm/s, so one outside that range may be further off."], "values": {"sites": {"Au1": {"isomer_shift_mm_per_s": null, "quadrupole_splitting_mm_per_s": 1.45, "Vzz_1e21_V_per_m2": 13.0, "asymmetry": 0.57, "Vzz_axis": "along a"}, "Au2": {"isomer_shift_mm_per_s": null, "quadrupole_splitting_mm_per_s": 1.32, "Vzz_1e21_V_per_m2": 11.5, "asymmetry": 0.7, "Vzz_axis": "along a"}, "Au3": {"isomer_shift_mm_per_s": null, "quadrupole_splitting_mm_per_s": 1.36, "Vzz_1e21_V_per_m2": 12.5, "asymmetry": 0.41, "Vzz_axis": "along a"}}}, "structure": {"cell": {"a": 4.347, "b": 4.716, "c": 11.689}, "sites": [["Sr", "1a", 0, 0, 0], ["Sr", "1b", 0, 0.5, 0.2729], ["Sr", "1c", 0.5, 0, 0.4914], ["Sr", "1d", 0.5, 0.5, 0.7741], ["Ag", "1a", 0, 0, 0.705], ["Au", "1b", 0, 0.5, 0.5601], ["Au", "1c", 0.5, 0, 0.2117], ["Au", "1d", 0.5, 0.5, 0.0575]], "relaxed_in": "r²SCAN", "starting_structure": "a calculated one from the Alexandria database"}, "ground_state": {"method": "r²SCAN", "program": "dft", "energy_above_hull_meV_per_atom": 2, "magnetic_order": "none"}, "notes_on_the_results": {"notes": ["The parameters are for atoms at rest. Velocities are for the γ ray of 77.3 keV. The splitting has the sign of eQVzz, for the ground level's tabulated quadrupole moment Q of +547 mb (Stone, IAEA, INDC(NDS)-0833, 2021). A site's number counts its element's sites in the structure's order.", "At Au1 the isomer shift comes out as +6.49 mm/s.", "At Au2 the isomer shift comes out as +6.59 mm/s.", "At Au3 the isomer shift comes out as +6.50 mm/s.", "By Löwdin's projections in the DFT code, Au1's d orbitals hold 9.72 electrons, and dxy + dx²−y² − (dxz + dyz)/2 − dz² is 0.00, with z along the axis of Vzz; Au2's d orbitals hold 9.71 electrons, and dxy + dx²−y² − (dxz + dyz)/2 − dz² is 0.00, with z along the axis of Vzz; Au3's d orbitals hold 9.71 electrons, and dxy + dx²−y² − (dxz + dyz)/2 − dz² is 0.00, with z along the axis of Vzz. These counts move charge from anions to cations, so they compare only between sites with like neighbours, and to about 0.03 electron. A positive imbalance makes Vzz more positive, but uneven p orbitals, which aren't counted, often outweigh it.", "The isomer shift is against a source in Pt, from the density at the nucleus by a straight line that is fitted to the measured shifts of 12 sites. It misses those by nearly a fifth of their range, so the shift isn't given as a value."]}, "run_times": {"this_property": ["r²SCAN single point with electric field gradients (8 atoms, 1,680 k-points): 2.7 min on 4 vCPUs (Intel Xeon).", "r²SCAN single point with electric field gradients on a coarser k-mesh as a check (8 atoms, 792 k-points): 2.0 min on 4 vCPUs (Intel Xeon).", "r²SCAN single point (8 atoms, 378 k-points): 60 s on 4 vCPUs (AMD EPYC).", "Together these used 23 vCPU-minutes."]}}